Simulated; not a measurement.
{"formula": "Ag2MnV2Te6", "space_group": "C2/m", "property": "Bader charges", "method": {"name": "r²SCAN+rVV10, with Bader's analysis of the density", "program": "our DFT code", "known_error": "In our tests on over 100 crystals, our DFT code's and VASP's mean charges of an element differed by 0.01 e in the median, and by about 0.3 e at most, in perchlorates, where our DFT code's match a calculation with all the electrons."}, "notes": ["A Bader charge is not an oxidation state: in a salt it's usually smaller, and in an alloy it also counts how the atoms share the space.", "Our own script averages the atoms' charges, and gives any maximum of the density on a bond between two like atoms of a non-metal or metalloid to those atoms.", "Electrons between the atoms, as in an electride, count as an atom's unless the density has a maximum there.", "The values leave out spin–orbit coupling.", "The remaining notes are on the crystal's structure and ground state.", "r²SCAN+rVV10 can give a metal moments that are too large, or that the real one lacks, and can choose the wrong order."], "caution": "The crystal's structure or ground state is in some doubt; see the notes after the results.", "values": {"mean_charges_e": {"Ag": 0.27, "Mn": 0.89, "V": 1.14, "Te": -0.62}, "mean_basin_volumes_Å3": {"Ag": 20.4, "Mn": 12.7, "V": 12.2, "Te": 33.8}}, "structure": {"cell": {"a": 6.824, "b": 11.639, "c": 7.352, "beta": 105.77}, "sites": [["Ag", "4g", 0, 0.1777, 0], ["Mn", "2c", 0, 0, 0.5], ["V", "4h", 0, 0.3515, 0.5], ["Te", "4i", 0.2557, 0, 0.2613], ["Te", "8j", 0.2239, 0.1715, 0.7166]], "relaxed_in": "r²SCAN+rVV10", "starting_structure": "a calculated one from the Alexandria database"}, "ground_state": {"method": "r²SCAN+rVV10", "program": "our DFT code", "energy_above_hull_meV_per_atom": 104, "magnetic_order": "ferromagnetic", "kind_of_order_is_decided_in_this_method": false}, "notes_on_the_results": {"notes": ["The remaining notes are on the crystal's structure and ground state.", "The magnetic order is undecided, since the lowest states are too close to rank with confidence."]}, "run_times": {"this_property": ["Our DFT code, r²SCAN+rVV10 single point with Bader charges (11 atoms, 384 k-points, spin-polarised): 2.3 min on 16 vCPUs (Intel Xeon)."]}}